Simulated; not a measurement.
{"material": "amorphous SiO₂/largely crystalline HfO₂ with an oxide layer of 75% Tc and 25% Ba", "family": "dipole layers between amorphous silica and largely crystalline hafnia", "design": {"dopant": "Tc", "codopant": "Ba", "share": 25}, "added_cations_1e14_per_cm2": {"Ba": 1.81, "Tc": 5.44}, "method": "Learned potentials made this structure. NEP89 quenched the two films, and PET-MAD relaxed them, and then, with every mass set to 25 u, melted the middle of the stack at 5000 K, held it at 3200 K for 4.5 ps, cooled it to 1400 K in 9 ps and then to 100 K, and relaxed it. r²SCAN at 500 eV (PAW, Γ point, dipole correction) then relaxed it for up to 12 steps, towards 0.12 eV/Å. Atoms tagged 0 stayed where the potentials put them, and those tagged 2 moved as one body. The undoped stacks' and crystalline oxides' values were calculated beforehand in the DFT code, with the same PAW files. A threshold shift is the vacuum step of a blank, which is the same stack with a layer of HfO₂, less this stack's. In trials with Tc alone, no chain of bonds joined the silica to the hafnia in 8 of 11 cells. The shift of such a cell is that of two separate faces with the oxide between them, and not of a bonded gate stack.", "check_against_measurements": "This method missed its check: for six elements, differences between mean shifts were 0.32 V off, where 0.25 was allowed and predicting no change gives 0.44. That supports a large change's direction, and not its size. The other quantities are unchecked. No measured shift was compared for Ba. No measured shift was compared for Tc.", "limits": "There is no silicon channel, gate metal or fixed charge, and the layer was put at the interface by hand. The potentials have no explicit long-range electrostatics. PET-MAD's energies favour large dipoles more than r²SCAN's do, so it probably exaggerates differences between layers. The slab's free faces can set its gap. The melt's height is fixed by an assumed volume for each oxide, which the added thickness mostly repeats.", "note": "This is one small glass. Its step scatters from glass to glass by 0.6 to 1.2 V, depending on the layer, so only the mean of many is a prediction. A state's shares are as the DFT code divides it among the atoms, and another division would give other shares.", "zero_of_the_shifts": "The blank only adds HfO₂ to HfO₂, which should shift nothing, yet its vacuum step lies 0.26 ± 0.05 V from that of the stack with no layer, for an unknown cause. So the zero of these shifts is unsure by about that much, and those from the blank were mostly more negative than the measured ones.", "left_out_of_the_mean_because": "the gap was under 0.2 eV", "r2SCAN": {"vacuum_step_hafnia_less_silica_eV": -2.659, "slab_gap_eV": 0.054, "highest_filled_state_shares": {"O": 0.95, "Si": 0.04, "Hf": 0.0, "Ba": 0.01, "Tc": 0.0}, "lowest_empty_state_shares": {"O": 0.44, "Si": 0.0, "Hf": 0.04, "Ba": 0.0, "Tc": 0.52}, "threshold_shift_V": 1.643, "largest_force_left_eV_per_angstrom": 0.1, "dopants": {"Ba": {"effective_coordination_number": 5.35, "oxygen_bond_angstrom": 2.698, "share_of_its_oxygens_on_Si": 0.77, "share_of_its_oxygens_on_Hf": 0.0}, "Tc": {"effective_coordination_number": 3.99, "oxygen_bond_angstrom": 1.733, "share_of_its_oxygens_on_Si": 0.08, "share_of_its_oxygens_on_Hf": 0.5}}, "Si_O_Si_bridges": 46, "oxygens_on_one_Si": 5, "O_O_bonds": 0}, "structure_from_the_learned_potentials": {"cell_angstrom": [10.5, 10.5, 32.0], "elements": "O Si O O O Si Si Si Si O O Si O O O O Si O O O O O O Si O Si O O O O O Si O O O O Si O O Si O O Si O Si Si O O O Si Si Si Si O Si Si O Si O O O Si Si O O O O O O O O O O Hf O O O Hf Hf Hf O O O Hf O O O O Hf Hf Hf Hf O Hf Hf O O O O O Hf Hf O O O Hf Hf Hf O O O O O O O Hf O O O O O O O Hf O O Hf Hf Hf O O Hf O O O O Hf O O O O O O Hf O Ba Tc O O Tc O O O Ba Tc O O O Tc O O O O O O O Tc Tc O O O O O O O", "tags": "1001110111111100000110001101011101111010101110000101000111010000011100012222111221212111111121221122212122212222111211122112121221112211221122121111111111111111111111111111111", "positions_angstrom": [[4.656, 9.718, 11.99], [4.524, 10.298, 5.982], [1.972, 4.996, 6.528], [3.228, 10.49, 9.937], [2.276, 5.769, 14.248], [4.35, 2.753, 12.302], [3.104, 3.962, 7.098], [2.32, 7.417, 13.863], [6.075, 8.952, 11.18], [0.809, 8.326, 10.585], [7.501, 8.174, 10.578], [0.681, 8.961, 12.077], [3.412, 1.466, 12.177], [7.383, 2.974, 10.521], [4.598, 0.019, 7.62], [3.506, 0.895, 5.318], [0.924, 6.164, 6.993], [7.426, 4.479, 6.375], [9.435, 8.549, 8.692], [3.058, 8.277, 14.953], [7.044, 10.052, 11.984], [1.912, 10.171, 6.923], [0.801, 6.593, 8.562], [9.848, 1.529, 6.326], [1.922, 4.581, 10.85], [8.007, 6.759, 11.086], [3.828, 8.836, 5.758], [8.525, 1.544, 12.286], [4.62, 3.964, 6.431], [4.024, 4.61, 15.92], [4.219, 5.975, 10.621], [10.395, 7.523, 9.52], [3.237, 8.404, 8.276], [5.92, 2.44, 12.668], [4.758, 5.708, 13.414], [0.811, 7.835, 13.29], [3.312, 10.493, 11.563], [7.57, 10.186, 7.575], [8.123, 4.046, 12.828], [2.565, 8.672, 6.802], [9.744, 9.702, 12.208], [9.697, 3.078, 6.732], [7.44, 2.762, 12.136], [5.739, 7.586, 12.101], [4.451, 6.616, 12.067], [2.15, 1.126, 6.201], [9.974, 0.565, 7.639], [9.91, 5.659, 6.609], [6.497, 2.114, 6.962], [3.356, 4.631, 10.194], [7.138, 0.727, 6.391], [8.531, 0.08, 11.568], [8.919, 4.444, 7.081], [8.658, 4.427, 8.699], [4.135, 9.626, 8.904], [7.313, 4.289, 9.607], [5.44, 9.105, 9.674], [3.693, 4.883, 14.369], [6.092, 4.233, 8.577], [1.916, 9.982, 12.22], [2.488, 2.455, 7.097], [8.942, 10.105, 8.457], [6.124, 3.7, 7.034], [1.508, 7.546, 6.319], [8.492, 1.073, 5.546], [7.085, 5.557, 10.553], [8.741, 0.223, 9.956], [9.502, 6.521, 10.444], [3.309, 4.565, 8.563], [6.03, 0.002, 5.446], [0.724, 1.404, 5.469], [4.334, 3.481, 10.865], [3.593, 2.866, 24.864], [5.343, 3.983, 25.145], [0.096, 5.393, 24.663], [5.336, 5.354, 26.614], [5.199, 9.552, 23.004], [6.972, 0.134, 22.553], [5.259, 2.932, 21.526], [7.096, 1.4, 26.254], [7.094, 0.143, 24.672], [0.165, 2.011, 20.943], [1.842, 0.104, 26.626], [8.989, 3.14, 20.968], [7.09, 8.117, 24.855], [3.843, 7.327, 21.106], [8.501, 1.497, 22.085], [2.473, 2.574, 16.799], [1.896, 3.001, 21.383], [3.57, 0.369, 22.612], [4.531, 0.527, 19.453], [3.785, 3.987, 17.819], [3.581, 5.394, 24.663], [7.214, 5.474, 22.558], [8.847, 3.982, 25.148], [8.84, 5.356, 26.615], [8.244, 2.078, 19.262], [0.336, 4.607, 20.83], [8.848, 0.104, 26.624], [5.344, 0.104, 26.628], [5.341, 9.234, 25.155], [3.673, 5.758, 22.57], [3.59, 0.142, 24.671], [5.325, 1.618, 22.993], [0.096, 2.867, 24.866], [3.587, 6.645, 26.248], [1.844, 3.984, 25.151], [0.059, 5.69, 22.604], [0.095, 0.144, 24.667], [0.089, 8.118, 24.858], [5.347, 2.547, 26.674], [1.836, 7.797, 26.678], [8.367, 9.773, 19.354], [1.78, 1.459, 22.753], [5.307, 4.311, 23.082], [3.595, 1.397, 26.254], [2.043, 3.677, 19.23], [3.932, 0.766, 15.269], [6.973, 8.774, 21.442], [1.846, 2.546, 26.682], [5.341, 7.794, 26.676], [6.153, 0.309, 17.98], [1.106, 6.952, 19.942], [7.088, 6.647, 26.244], [5.21, 8.837, 19.531], [7.086, 5.393, 24.659], [1.913, 8.48, 21.263], [8.841, 9.235, 25.151], [0.095, 1.396, 26.255], [9.032, 4.128, 22.898], [2.059, 9.392, 23.05], [10.37, 0.424, 22.425], [7.097, 2.868, 24.861], [8.837, 7.797, 26.675], [8.792, 9.71, 23.091], [5.682, 4.753, 18.329], [1.839, 9.235, 25.152], [3.589, 8.118, 24.864], [3.692, 4.35, 21.167], [8.834, 6.606, 22.318], [1.84, 5.355, 26.625], [8.845, 2.547, 26.681], [5.599, 6.748, 22.597], [0.089, 6.649, 26.248], [3.113, 0.013, 17.86], [5.371, 9.09, 14.51], [5.676, 7.796, 20.844], [3.575, 1.81, 20.976], [6.066, 0.908, 20.706], [7.704, 5.55, 14.23], [2.813, 5.793, 18.336], [6.659, 4.376, 14.84], [8.52, 4.743, 19.502], [0.267, 4.831, 12.488], [7.845, 0.569, 18.428], [4.542, 2.366, 18.654], [3.269, 9.906, 20.756], [7.02, 3.869, 21.261], [2.669, 0.887, 16.402], [7.962, 3.86, 17.032], [0.139, 5.328, 17.872], [1.244, 0.317, 15.749], [8.28, 6.551, 12.673], [6.508, 6.461, 20.2], [1.78, 6.772, 22.502], [3.563, 3.497, 13.541], [7.444, 4.995, 18.141], [1.248, 5.39, 19.101], [7.727, 6.527, 17.524], [3.112, 7.429, 12.428], [8.714, 0.544, 16.996], [0.311, 9.595, 21.074], [9.18, 5.362, 15.03], [6.978, 6.97, 14.872], [1.811, 4.24, 23.009]]}, "structure_after_r2SCAN": {"cell_angstrom": [10.5, 10.5, 32.0], "elements": "O Si O O O Si Si Si Si O O Si O O O O Si O O O O O O Si O Si O O O O O Si O O O O Si O O Si O O Si O Si Si O O O Si Si Si Si O Si Si O Si O O O Si Si O O O O O O O O O O Hf O O O Hf Hf Hf O O O Hf O O O O Hf Hf Hf Hf O Hf Hf O O O O O Hf Hf O O O Hf Hf Hf O O O O O O O Hf O O O O O O O Hf O O Hf Hf Hf O O Hf O O O O Hf O O O O O O Hf O Ba Tc O O Tc O O O Ba Tc O O O Tc O O O O O O O Tc Tc O O O O O O O", "tags": "1001110111111100000110001101011101111010101110000101000111010000011100012222111221212111111121221122212122212222111211122112121221112211221122121111111111111111111111111111111", "positions_angstrom": [[4.65, 9.714, 11.97], [4.524, 10.298, 5.982], [1.972, 4.996, 6.528], [3.229, 10.508, 9.926], [2.273, 5.829, 14.221], [4.346, 2.776, 12.306], [3.104, 3.962, 7.098], [2.328, 7.476, 13.825], [6.084, 8.96, 11.156], [0.8, 8.342, 10.584], [7.512, 8.19, 10.573], [0.672, 9.001, 12.06], [3.458, 1.458, 12.19], [7.368, 2.988, 10.527], [4.598, 0.019, 7.62], [3.506, 0.895, 5.318], [0.924, 6.164, 6.993], [7.426, 4.479, 6.375], [9.435, 8.549, 8.692], [3.081, 8.342, 14.898], [7.036, 10.066, 11.973], [1.912, 10.171, 6.923], [0.801, 6.593, 8.562], [9.848, 1.529, 6.326], [1.94, 4.648, 10.874], [8.017, 6.771, 11.065], [3.828, 8.836, 5.758], [8.496, 1.561, 12.305], [4.62, 3.964, 6.431], [4.02, 4.703, 15.865], [4.237, 6.005, 10.575], [10.401, 7.533, 9.511], [3.237, 8.404, 8.276], [5.915, 2.494, 12.69], [4.742, 5.714, 13.344], [0.812, 7.883, 13.277], [3.316, 10.504, 11.546], [7.57, 10.186, 7.575], [8.12, 4.076, 12.83], [2.565, 8.672, 6.802], [9.739, 9.742, 12.213], [9.697, 3.078, 6.732], [7.432, 2.792, 12.138], [5.741, 7.604, 12.087], [4.446, 6.649, 12.016], [2.15, 1.126, 6.201], [9.974, 0.565, 7.639], [9.91, 5.659, 6.609], [6.497, 2.114, 6.962], [3.358, 4.664, 10.181], [7.138, 0.727, 6.391], [8.522, 0.106, 11.559], [8.919, 4.444, 7.081], [8.658, 4.427, 8.699], [4.135, 9.626, 8.904], [7.312, 4.296, 9.599], [5.442, 9.101, 9.663], [3.669, 4.929, 14.299], [6.092, 4.233, 8.577], [1.914, 10.014, 12.204], [2.488, 2.455, 7.097], [8.942, 10.105, 8.457], [6.124, 3.7, 7.034], [1.508, 7.546, 6.319], [8.492, 1.073, 5.546], [7.091, 5.566, 10.55], [8.737, 0.236, 9.954], [9.51, 6.527, 10.43], [3.309, 4.565, 8.563], [6.03, 0.002, 5.446], [0.724, 1.404, 5.469], [4.315, 3.511, 10.88], [3.494, 3.155, 24.794], [5.244, 4.272, 25.075], [-0.003, 5.682, 24.593], [5.237, 5.643, 26.544], [5.105, 9.823, 22.953], [6.884, 0.38, 22.476], [5.154, 3.198, 21.462], [6.996, 1.689, 26.184], [6.994, 0.432, 24.602], [0.069, 2.268, 20.895], [1.742, 0.392, 26.556], [8.882, 3.37, 20.898], [6.991, 8.406, 24.785], [3.731, 7.542, 21.006], [8.406, 1.749, 22.032], [2.404, 2.691, 16.703], [1.802, 3.252, 21.31], [3.489, 0.642, 22.547], [4.461, 0.734, 19.382], [3.682, 4.137, 17.714], [3.482, 5.683, 24.593], [7.121, 5.732, 22.482], [8.747, 4.27, 25.078], [8.74, 5.645, 26.545], [8.184, 2.249, 19.222], [0.274, 4.878, 20.744], [8.749, 0.393, 26.554], [5.244, 0.393, 26.558], [5.241, 9.523, 25.085], [3.555, 6.014, 22.489], [3.491, 0.431, 24.601], [5.223, 1.901, 22.927], [-0.004, 3.156, 24.795], [3.487, 6.934, 26.178], [1.744, 4.273, 25.081], [-0.043, 5.947, 22.531], [-0.005, 0.433, 24.597], [-0.01, 8.407, 24.788], [5.248, 2.836, 26.604], [1.736, 8.086, 26.608], [8.325, 9.952, 19.243], [1.697, 1.736, 22.689], [5.189, 4.596, 23.0], [3.495, 1.686, 26.184], [1.911, 3.908, 19.142], [3.949, 0.859, 15.246], [6.865, 9.028, 21.356], [1.746, 2.835, 26.612], [5.242, 8.083, 26.606], [6.109, 0.529, 17.92], [1.03, 7.202, 19.817], [6.989, 6.936, 26.174], [5.12, 9.044, 19.434], [6.986, 5.682, 24.589], [1.834, 8.754, 21.2], [8.742, 9.524, 25.081], [-0.004, 1.684, 26.185], [8.934, 4.396, 22.824], [1.956, 9.665, 22.977], [10.287, 0.675, 22.352], [6.998, 3.156, 24.791], [8.737, 8.085, 26.605], [8.704, 9.962, 23.009], [5.562, 4.918, 18.34], [1.74, 9.524, 25.082], [3.489, 8.406, 24.794], [3.579, 4.615, 21.08], [8.733, 6.859, 22.244], [1.74, 5.644, 26.555], [8.745, 2.836, 26.611], [5.501, 7.027, 22.511], [-0.01, 6.937, 26.178], [3.048, 0.163, 17.814], [5.419, 9.172, 14.424], [5.58, 8.03, 20.768], [3.486, 2.063, 20.906], [5.97, 1.126, 20.655], [7.688, 5.577, 14.201], [2.693, 6.001, 18.131], [6.626, 4.424, 14.818], [8.412, 4.93, 19.436], [0.214, 4.955, 12.467], [7.807, 0.762, 18.34], [4.442, 2.546, 18.566], [3.218, 10.141, 20.711], [6.922, 4.108, 21.216], [2.645, 0.998, 16.317], [7.791, 3.924, 17.009], [0.0, 5.563, 17.87], [1.248, 0.396, 15.641], [8.311, 6.572, 12.654], [6.416, 6.697, 20.12], [1.656, 7.048, 22.418], [3.533, 3.509, 13.544], [7.316, 5.118, 18.07], [1.2, 5.648, 19.011], [7.606, 6.619, 17.389], [3.104, 7.453, 12.384], [8.671, 0.757, 16.908], [0.241, 9.865, 20.985], [9.158, 5.402, 15.026], [6.968, 7.025, 14.797], [1.726, 4.518, 22.934]]}, "run_times": ["melt and quench of 2 cells with the learned potential PET-MAD, 64 runs (175 atoms): 2,248 to 10,662 s each on 4 vCPUs (AMD EPYC, Intel Xeon).", "r²SCAN relaxation, 127 runs (175 atoms): 218 to 2,602 s each on 16 vCPUs (AMD EPYC, Intel Xeon).", "HSE06 single point, 2 runs (175 atoms): 895 to 1,028 s each on 16 vCPUs (AMD EPYC)."]}